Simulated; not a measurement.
{"material": "RhGa on GaN(0001)", "family": "contacts to nitride semiconductors", "design": {"semiconductor": "GaN", "face": "(0001)", "contact": "RhGa"}, "name": "RhGa on GaN(0001)", "semiconductor": "GaN", "semiconductor_face": "(0001)", "contact": "RhGa", "contact_structure": "relaxed from COD 1540930", "contact_space_group": "Pm-3m", "spin": "none, so any magnetic order is left out", "terminating_element": null, "segregated_element": null, "method": "Periodic cells of alternating semiconductor and contact, each with two interfaces and its own orientation of the contact, which takes the strain. The learned potential PET-MAD chose each cell's endings and arrangement. Our DFT code then relaxed all but the semiconductor's middle in r²SCAN (PAW, 480 eV). A barrier joins r²SCAN's Fermi level to the bulk's HSE06 band edges through the electrostatic potential in that middle, with spin–orbit coupling in the valence edge. It is the named face's, and the interface energy is the mean of that face's and the opposite one's. The interface energy is against the bulk semiconductor and the strained contact, whose strain energy is the learned potential's, at the chemical potentials given, which are in the middle of any range that is left free, and against the pure element for any added atoms. That with no reservoir has each cell at the potentials that favour it least, of those that the two crystals allow. A relaxation has settled once its forces are under 0.12 eV/Å and the next step promises under 0.03 eV, or once they are under 0.35 eV/Å and two steps have gained under 0.03 eV.", "check_against_measurements": {"summary": "This method failed its comparison with measurements on such contacts. Against published electron barriers of 13 contacts on GaN and AlN, it was 1.16 eV off (root mean square), though studies of n-type and p-type layers differ by more than that among themselves. Within one study, the difference between two contacts was 1.00 eV off, which is worse than the 0.42 eV of predicting none. AlGaN₂, BN, most compounds and interface energies are unchecked. That comparison came before the search was made to favour stoichiometric faces, and a rerun of most of its cases was still worse than predicting none. The calculated gaps of GaN and AlN are 3.15 and 5.61 eV, against a measured 3.43 (Liu et al., MRS Proceedings) and 6.02 (Physical Review B 82, 075208, 2010). So these values are this method's, and aren't known to be a real contact's.", "properties": {}}, "notes": ["with one cell, the barrier is that of the arrangement found, and another search could give a different one", "on this polar face the barrier is rough, as the potential's slope in the semiconductor's middle is followed in a straight line to the face", "every interface is clean and at 0 K; the search lets the outer 3 to 4 Å of each crystal mix, which for a reactive metal can take up most or all of the contact, as that may be only 11 Å thick", "the search is short and can miss the lowest arrangement, and the barriers have no image lowering or band bending", "the k-mesh is shifted to leave out the zone's centre, so states at a band's very edge aren't sampled; a negative barrier means that the Fermi level lies in the band, and its size is rough", "VASP supplied the band edges' small steps from the k-mesh to the true extrema, and the spin–orbit shift", "in choosing the cells, any more or less N than a stoichiometric face has was priced at whichever end of the semiconductor's range of chemical potentials favours it least", "the search could add or remove outer atoms, so the element that meets the contact needn't be the one that usually ends this face"], "electron_barrier_eV": 0.54, "hole_barrier_eV": 2.62, "hse06_band_gap_eV": 3.15, "interface_energy_J_per_m2": 1.91, "interface_energy_with_no_reservoir_J_per_m2": 1.91, "values_are": "means over the cells", "cells_without_a_result": 0, "barrier_standard_error_eV": 0.27, "barrier_standard_error_is": "from the 0.27 eV by which such a contact's cells usually scatter", "chemical_potentials_against_the_elements_eV": {"Ga": -0.65, "N": -0.65, "Rh": -0.8}, "cells": [{"contact_face": "(111)", "contact_strains_percent": [-0.7, -0.7], "area_angstrom2": 61.6, "formula": "Ga90N63Rh27", "electron_barrier_eV": 0.54, "hole_barrier_eV": 2.62, "interface_energy_J_per_m2": 1.91, "rough_electron_barrier_at_the_opposite_face_eV": 1.96, "k_mesh": [4, 4, 1], "largest_force_eV_per_angstrom": 0.082, "relaxation_settled": true, "thickest_mixed_layer_angstrom": 0.0, "contact_atoms": 54, "contact_atoms_over_3.6_angstrom_from_the_semiconductors": 36, "structure_from_the_learned_potential": {"lattice_angstrom": [[-1.594, 8.284, 0.0], [-6.377, -5.523, 0.0], [2.373, 2.28, 36.149]], "species": ["Rh", "Rh", "Rh", "Rh", "Ga", "Ga", "Ga", "Rh", "Rh", "Rh", "Rh", "Ga", "Ga", "Ga", "Ga", "N", "N", "N", "N", "N", "N", "N", "Ga", "Ga", "Ga", "Ga", "Ga", "Ga", "Ga", "N", "N", "N", "N", "N", "N", "N", "Ga", "Ga", "Ga", "Ga", "Ga", "Ga", "Ga", "N", "N", "N", "N", "N", "N", "N", "Ga", "Ga", "Ga", "Ga", "Ga", "Ga", "Ga", "N", "N", "N", "N", "N", "N", "N", "Ga", "Ga", "Ga", "Ga", "Ga", "Ga", "Ga", "N", "N", "N", "N", "N", "N", "N", "Ga", "Ga", "Ga", "Ga", "Ga", "Ga", "Ga", "N", "N", "N", "N", "N", "N", "N", "Ga", "Ga", "Ga", "Ga", "Ga", "Ga", "Ga", "N", "N", "N", "N", "N", "N", "N", "Ga", "Ga", "Ga", "Ga", "Ga", "Ga", "Ga", "N", "N", "N", "N", "N", "N", "N", "Ga", "Ga", "Ga", "Ga", "Ga", "Ga", "Ga", "N", "N", "N", "N", "N", "N", "N", "Ga", "Ga", "Ga", "Ga", "Ga", "Ga", "Ga", "Rh", "Rh", "Rh", "Ga", "Ga", "Ga", "Ga", "Rh", "Rh", "Rh", "Rh", "Ga", "Ga", "Ga", "Ga", "Rh", "Rh", "Rh", "Rh", "Ga", "Ga", "Ga", "Ga", "Rh", "Rh", "Rh", "Rh", "Ga", "Ga", "Ga", "Ga", "Rh", "Rh", "Rh", "Rh", "Ga", "Ga", "Ga", "Ga"], "cartesian_positions_angstrom": [[-1.541, 1.847, -14.926], [-5.591, 3.179, -14.927], [-2.419, 6.029, -14.925], [-4.779, -0.917, -14.922], [-4.085, 1.28, -13.893], [-7.03, -1.419, -13.888], [-3.222, -2.619, -13.894], [-3.182, 3.682, -13.512], [-5.43, -3.297, -13.044], [-6.509, 0.83, -13.044], [-2.396, -0.296, -13.049], [-6.372, -5.524, -12.463], [-5.342, 3.082, -12.407], [-1.584, 2.109, -12.404], [-2.631, 5.852, -12.405], [-3.122, -0.018, -10.838], [-4.825, -2.808, -10.838], [-6.39, 0.063, -10.836], [-4.821, 2.801, -10.591], [-1.604, 2.705, -10.591], [-3.13, 5.54, -10.59], [-6.374, -5.522, -10.495], [-4.778, -0.921, -10.351], [-4.798, 4.674, -10.058], [-3.238, 1.788, -10.059], [-1.518, 4.582, -10.06], [-6.392, 1.796, -9.976], [-6.324, -3.675, -9.976], [-1.621, -0.88, -9.976], [-4.78, -0.92, -8.231], [-4.781, 4.624, -8.104], [-3.205, 1.83, -8.105], [-1.573, 4.592, -8.105], [-6.374, 1.825, -8.042], [-1.606, -0.912, -8.042], [-6.36, -3.672, -8.042], [-4.77, -2.72, -7.474], [-6.344, -0.028, -7.475], [-3.226, -0.011, -7.474], [-4.784, 2.776, -7.465], [-1.602, 2.752, -7.465], [-3.172, 5.52, -7.465], [-6.374, -5.522, -7.436], [-4.776, -2.75, -5.512], [-6.369, -0.01, -5.513], [-3.199, -0.001, -5.512], [-4.781, 2.768, -5.508], [0.001, 0.0, -5.487], [-1.6, 2.758, -5.508], [-3.181, 5.518, -5.508], [-6.373, -3.676, -4.875], [-1.59, 4.599, -4.873], [-4.781, -0.92, -4.862], [-6.372, 1.837, -4.875], [-1.598, -0.92, -4.875], [-3.191, 1.84, -4.873], [-4.78, 4.607, -4.873], [-6.377, -3.682, -2.917], [-1.594, 4.602, -2.917], [-4.783, -0.92, -2.917], [-6.377, 1.841, -2.917], [-1.594, -0.92, -2.917], [-3.188, 1.841, -2.917], [-4.783, 4.602, -2.917], [-4.783, -2.761, -2.277], [-6.377, 0.0, -2.277], [-3.188, 0.0, -2.277], [-4.783, 2.761, -2.277], [0.0, 0.0, -2.277], [-1.594, 2.761, -2.277], [-3.188, 5.522, -2.277], [-4.783, -2.761, -0.32], [-6.377, 0.0, -0.32], [-3.188, 0.0, -0.32], [-4.783, 2.761, -0.32], [0.0, 0.0, -0.32], [-1.594, 2.761, -0.32], [-3.188, 5.522, -0.32], [-6.377, -3.682, 0.32], [-1.594, 4.602, 0.32], [-4.783, -0.92, 0.32], [-6.377, 1.841, 0.32], [-1.594, -0.92, 0.32], [-3.188, 1.841, 0.32], [-4.783, 4.602, 0.32], [-6.377, -3.682, 2.277], [-1.594, 4.602, 2.277], [-4.783, -0.92, 2.277], [-6.377, 1.841, 2.277], [-1.594, -0.92, 2.277], [-3.188, 1.841, 2.277], [-4.783, 4.602, 2.277], [-4.783, -2.761, 2.917], [-6.377, 0.0, 2.917], [-3.188, 0.0, 2.917], [-4.783, 2.761, 2.917], [0.0, 0.0, 2.917], [-1.594, 2.761, 2.917], [-3.188, 5.522, 2.917], [-4.788, -2.765, 4.883], [-6.376, -0.002, 4.877], [-3.19, 0.001, 4.876], [-4.786, 2.759, 4.876], [-0.003, 0.003, 4.883], [-1.591, 2.76, 4.883], [-3.19, 5.522, 4.875], [-6.378, -3.682, 5.52], [-1.595, 4.604, 5.499], [-4.781, -0.922, 5.499], [-6.381, 1.839, 5.499], [-1.597, -0.921, 5.499], [-3.19, 1.844, 5.498], [-4.783, 4.601, 5.498], [-1.604, -0.922, 7.46], [-4.782, 4.596, 7.459], [-1.595, 4.607, 7.461], [-4.774, -0.926, 7.464], [-3.194, 1.852, 7.463], [-6.39, 1.832, 7.464], [-6.38, -3.684, 7.518], [-4.755, -2.756, 8.088], [-1.618, 2.784, 8.086], [-1.608, 8.253, 8.089], [-3.187, 0.013, 8.082], [-6.369, -0.011, 8.082], [-4.8, 2.758, 8.08], [-3.193, 5.522, 8.089], [-3.196, 5.52, 10.026], [-3.183, 0.051, 10.035], [-6.34, -0.038, 10.038], [-4.757, -2.78, 10.102], [-4.84, 2.742, 10.033], [-1.602, 2.794, 10.101], [-1.63, 8.262, 10.106], [-6.383, -3.684, 10.41], [-3.229, 1.875, 10.743], [-4.738, -0.911, 10.749], [-6.395, 1.793, 10.746], [-1.602, 4.647, 10.767], [-4.747, 4.576, 10.776], [-1.643, -0.948, 10.778], [-4.04, 3.181, 12.815], [-7.142, 0.418, 12.806], [-3.197, -0.908, 12.82], [-3.193, 5.498, 13.241], [-5.587, -1.414, 13.419], [-2.404, 1.366, 13.415], [-6.404, 2.743, 13.419], [-1.584, 3.635, 14.356], [-0.801, -0.447, 14.358], [-4.028, -3.25, 14.366], [-4.792, 0.899, 14.48], [-6.389, -3.702, 15.038], [-3.993, 3.212, 15.262], [-7.2, 0.437, 15.238], [-3.194, -0.949, 15.267], [-5.602, -1.43, 16.114], [-2.375, 1.367, 16.107], [-6.409, 2.765, 16.112], [-3.203, 5.503, 16.117], [-4.789, 0.904, 16.953], [-1.606, 3.65, 16.92], [-4.006, -3.241, 16.925], [-0.812, -0.47, 16.921], [-6.405, -3.706, 17.827], [-3.204, -0.916, 17.835], [-7.179, 0.443, 17.783], [-3.989, 3.184, 17.833], [-5.584, -1.41, 18.69], [-2.398, 1.363, 18.708], [-6.398, 2.76, 18.69], [-3.211, 5.495, 18.68], [-0.83, -0.49, 19.529], [-3.992, -3.238, 19.459], [-1.599, 3.657, 19.528], [-4.794, 0.92, 19.542], [-6.344, -3.667, 20.503], [-3.198, -0.999, 20.521], [-7.187, 0.442, 20.284], [-4.053, 3.23, 20.52]]}, "structure_relaxed_in_r2scan": {"lattice_angstrom": [[-1.594, 8.284, 0.0], [-6.377, -5.523, 0.0], [2.384, 2.27, 36.129]], "species": ["Rh", "Rh", "Rh", "Rh", "Ga", "Ga", "Ga", "Rh", "Rh", "Rh", "Rh", "Ga", "Ga", "Ga", "Ga", "N", "N", "N", "N", "N", "N", "N", "Ga", "Ga", "Ga", "Ga", "Ga", "Ga", "Ga", "N", "N", "N", "N", "N", "N", "N", "Ga", "Ga", "Ga", "Ga", "Ga", "Ga", "Ga", "N", "N", "N", "N", "N", "N", "N", "Ga", "Ga", "Ga", "Ga", "Ga", "Ga", "Ga", "N", "N", "N", "N", "N", "N", "N", "Ga", "Ga", "Ga", "Ga", "Ga", "Ga", "Ga", "N", "N", "N", "N", "N", "N", "N", "Ga", "Ga", "Ga", "Ga", "Ga", "Ga", "Ga", "N", "N", "N", "N", "N", "N", "N", "Ga", "Ga", "Ga", "Ga", "Ga", "Ga", "Ga", "N", "N", "N", "N", "N", "N", "N", "Ga", "Ga", "Ga", "Ga", "Ga", "Ga", "Ga", "N", "N", "N", "N", "N", "N", "N", "Ga", "Ga", "Ga", "Ga", "Ga", "Ga", "Ga", "N", "N", "N", "N", "N", "N", "N", "Ga", "Ga", "Ga", "Ga", "Ga", "Ga", "Ga", "Rh", "Rh", "Rh", "Ga", "Ga", "Ga", "Ga", "Rh", "Rh", "Rh", "Rh", "Ga", "Ga", "Ga", "Ga", "Rh", "Rh", "Rh", "Rh", "Ga", "Ga", "Ga", "Ga", "Rh", "Rh", "Rh", "Rh", "Ga", "Ga", "Ga", "Ga", "Rh", "Rh", "Rh", "Rh", "Ga", "Ga", "Ga", "Ga"], "cartesian_positions_angstrom": [[-1.555, 1.855, -14.93], [-5.589, 3.189, -14.929], [-2.426, 5.996, -14.93], [-4.78, -0.915, -14.933], [-4.077, 1.296, -13.922], [-7.035, -1.418, -13.903], [-3.215, -2.609, -13.915], [-3.188, 3.685, -13.458], [-5.416, -3.289, -13.058], [-6.519, 0.834, -13.07], [-2.38, -0.28, -13.076], [-6.36, -5.507, -12.459], [-5.371, 3.038, -12.411], [-1.567, 2.086, -12.41], [-2.634, 5.889, -12.415], [-3.129, -0.014, -10.812], [-4.825, -2.804, -10.818], [-6.394, 0.057, -10.814], [-4.822, 2.804, -10.604], [-1.61, 2.704, -10.609], [-3.13, 5.539, -10.61], [-6.376, -5.524, -10.494], [-4.782, -0.919, -10.342], [-4.802, 4.676, -10.067], [-3.241, 1.786, -10.061], [-1.521, 4.582, -10.065], [-6.395, 1.789, -9.971], [-6.324, -3.672, -9.972], [-1.63, -0.879, -9.972], [-4.783, -0.92, -8.214], [-4.78, 4.623, -8.105], [-3.206, 1.833, -8.102], [-1.578, 4.59, -8.104], [-6.374, 1.828, -8.036], [-1.606, -0.916, -8.036], [-6.366, -3.673, -8.037], [-4.771, -2.722, -7.474], [-6.349, -0.029, -7.474], [-3.227, -0.011, -7.474], [-4.784, 2.777, -7.463], [-1.606, 2.753, -7.462], [-3.175, 5.517, -7.463], [-6.376, -5.522, -7.436], [-4.777, -2.752, -5.51], [-6.372, -0.01, -5.509], [-3.199, -0.0, -5.509], [-4.782, 2.768, -5.504], [0.0, 0.0, -5.485], [-1.6, 2.758, -5.504], [-3.183, 5.518, -5.504], [-6.374, -3.677, -4.878], [-1.592, 4.599, -4.875], [-4.783, -0.92, -4.867], [-6.374, 1.836, -4.879], [-1.6, -0.92, -4.879], [-3.192, 1.84, -4.875], [-4.781, 4.606, -4.875], [-6.377, -3.682, -2.917], [-1.594, 4.602, -2.917], [-4.783, -0.92, -2.917], [-6.377, 1.841, -2.917], [-1.594, -0.92, -2.917], [-3.188, 1.841, -2.917], [-4.783, 4.602, -2.917], [-4.783, -2.761, -2.277], [-6.377, 0.0, -2.277], [-3.188, 0.0, -2.277], [-4.783, 2.761, -2.277], [0.0, 0.0, -2.277], [-1.594, 2.761, -2.277], [-3.188, 5.522, -2.277], [-4.783, -2.761, -0.32], [-6.377, 0.0, -0.32], [-3.188, 0.0, -0.32], [-4.783, 2.761, -0.32], [0.0, 0.0, -0.32], [-1.594, 2.761, -0.32], [-3.188, 5.522, -0.32], [-6.377, -3.682, 0.32], [-1.594, 4.602, 0.32], [-4.783, -0.92, 0.32], [-6.377, 1.841, 0.32], [-1.594, -0.92, 0.32], [-3.188, 1.841, 0.32], [-4.783, 4.602, 0.32], [-6.377, -3.682, 2.277], [-1.594, 4.602, 2.277], [-4.783, -0.92, 2.277], [-6.377, 1.841, 2.277], [-1.594, -0.92, 2.277], [-3.188, 1.841, 2.277], [-4.783, 4.602, 2.277], [-4.783, -2.761, 2.917], [-6.377, 0.0, 2.917], [-3.188, 0.0, 2.917], [-4.783, 2.761, 2.917], [0.0, 0.0, 2.917], [-1.594, 2.761, 2.917], [-3.188, 5.522, 2.917], [-4.79, -2.762, 4.884], [-6.378, 0.001, 4.878], [-3.192, 0.003, 4.878], [-4.787, 2.762, 4.878], [-0.004, 0.006, 4.884], [-1.594, 2.762, 4.884], [-3.191, 5.524, 4.875], [-6.381, -3.68, 5.522], [-1.598, 4.606, 5.502], [-4.785, -0.92, 5.504], [-6.382, 1.842, 5.502], [-1.6, -0.919, 5.502], [-3.192, 1.844, 5.502], [-4.785, 4.604, 5.5], [-1.61, -0.919, 7.461], [-4.784, 4.603, 7.457], [-1.599, 4.614, 7.461], [-4.78, -0.92, 7.468], [-3.198, 1.855, 7.464], [-6.391, 1.837, 7.464], [-6.384, -3.679, 7.516], [-4.755, -2.751, 8.094], [-1.626, 2.791, 8.092], [-1.612, 8.253, 8.092], [-3.192, 0.017, 8.098], [-6.376, -0.004, 8.097], [-4.802, 2.766, 8.093], [-3.196, 5.526, 8.106], [-3.199, 5.527, 10.039], [-3.188, 0.06, 10.048], [-6.345, -0.026, 10.049], [-4.76, -2.77, 10.098], [-4.841, 2.759, 10.037], [-1.612, 2.801, 10.094], [-1.632, 8.262, 10.098], [-6.389, -3.679, 10.382], [-3.236, 1.885, 10.762], [-4.746, -0.908, 10.759], [-6.393, 1.81, 10.752], [-1.607, 4.649, 10.793], [-4.753, 4.59, 10.814], [-1.644, -0.939, 10.798], [-4.026, 3.192, 12.832], [-7.127, 0.399, 12.801], [-3.19, -0.938, 12.81], [-3.172, 5.497, 13.283], [-5.568, -1.422, 13.435], [-2.401, 1.363, 13.414], [-6.398, 2.726, 13.416], [-1.558, 3.635, 14.325], [-0.805, -0.453, 14.313], [-4.02, -3.263, 14.336], [-4.781, 0.895, 14.432], [-6.38, -3.714, 15.037], [-3.976, 3.205, 15.277], [-7.203, 0.435, 15.239], [-3.184, -0.962, 15.268], [-5.592, -1.432, 16.08], [-2.363, 1.362, 16.076], [-6.4, 2.756, 16.071], [-3.196, 5.498, 16.101], [-4.781, 0.894, 16.928], [-1.591, 3.64, 16.903], [-4.006, -3.253, 16.917], [-0.802, -0.473, 16.9], [-6.392, -3.715, 17.814], [-3.199, -0.929, 17.817], [-7.17, 0.436, 17.775], [-3.984, 3.177, 17.819], [-5.577, -1.413, 18.667], [-2.391, 1.354, 18.686], [-6.391, 2.743, 18.668], [-3.201, 5.491, 18.667], [-0.82, -0.497, 19.504], [-3.988, -3.255, 19.463], [-1.594, 3.648, 19.5], [-4.786, 0.906, 19.517], [-6.324, -3.677, 20.502], [-3.192, -1.007, 20.51], [-7.182, 0.432, 20.304], [-4.05, 3.228, 20.515]]}}], "run_times": ["structure search with the learned potential PET-MAD (180 atoms): 905 s on 16 vCPUs (AMD EPYC).", "r²SCAN relaxation in our DFT code (180 atoms): 246 s on 16 vCPUs (AMD EPYC).", "r²SCAN single point in our DFT code (180 atoms): 836 s on 16 vCPUs (AMD EPYC)."]}